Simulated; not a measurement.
{"formula": "Ta", "space_group": "P-42_1m", "property": "surface energy and work function", "of": {"face": "(1 0 0)", "termination": "Ta, with 2 Ta at 0.59 Å beneath it as cut"}, "method": {"name": "r²SCAN on a slab", "program": "dft", "known_error": "In our r²SCAN tests, work functions were 0.2 eV too low on average and up to 0.7 (37 faces of 16 crystals), and five elements' mean surface energies within 21% of measurement; compounds' are untested."}, "notes": ["The surface stress is rough: in our test on one face of a metal, it went from 0.8 to 1.9 N/m with the mesh and the thickness.", "The cut breaks 55.4 Ta–Ta (2.75 to 3.37 Å) bonds per nm², for the two new faces together.", "The slab is bare and stoichiometric. A learned potential (PET-OMat) chose its cut and starting positions, from which r²SCAN relaxed it. A reconstruction may have been missed, and no other thickness was tried.", "The values leave out spin–orbit coupling."], "structure": {"cell": {"a": 10.212, "c": 5.303}, "sites": [["Ta", "2c", 0, 0.5, 0.2526], ["Ta", "4e", 0.1051, 0.6051, 0.7532], ["Ta", "4e", 0.3187, 0.8187, 0.0003], ["Ta", "4e", 0.3188, 0.8188, 0.4987], ["Ta", "8f", 0.0345, 0.8717, 0.7524], ["Ta", "8f", 0.0674, 0.7607, 0.2523]], "relaxed_in": "r²SCAN", "starting_structure": "a measured one from the Crystallography Open Database", "slab": {"atoms": 60, "thickness_A": 20.4, "surface_cell": {"a": 5.3, "b": 10.21, "gamma": 90.0}}}, "values": {"surface_energy_J_per_m2": 2.85, "work_function_eV": 3.92, "tensile_surface_stress_averaged_over_directions_N_per_m": 3.1, "outer_atoms_move_out_from_slab_middle_A": {"Ta": -0.14}}, "measured": ["Measured on Ta (Im-3m): mean surface energy 2.5 J/m² (solid-vapor, at the melting point).", "Measured on Ta (Im-3m): mean surface energy 2.5 J/m² (at the melting point).", "Measured on Ta (bcc, Im-3m): mean surface energy 2.8 J/m².", "Measured on Ta (Im-3m): work function 4.1 eV (single crystal, (100) face, value recommended in a review of measurements).", "Measured on Ta (bcc, Im-3m): work function 4.15 eV ((100) face, mean of published values)."], "ground_state": {"method": "r²SCAN", "program": "dft", "energy_above_hull_meV_per_atom": 0, "magnetic_order": "none"}, "notes_on_the_results": {"notes": ["The remaining notes are on the crystal's structure and ground state.", "The crystal's structure is within 0.1 Å of space group P4_2/mnm."]}, "run_times": {"this_property": ["The learned potential PET-OMat, first guess at the structure, which DFT may not use (30 atoms): 11 s on 4 vCPUs (AMD EPYC).", "The learned potential PET-OMat, screening and relaxations of candidate slabs, 4 runs: from 36 s (at most 112 atoms, 1 face) to 1.9 min (at most 112 atoms, 8 faces) on 16 vCPUs (Intel Xeon), summing to 5.0 min.", "r²SCAN relaxation in a fixed cell, 4 runs (60 atoms, cell with vacuum): from 82 s (16 k-points, 7 steps) to 3.4 min (28 k-points, 7 steps) on 16 vCPUs (AMD EPYC), summing to 9.0 min.", "r²SCAN single point, 7 runs: from 62 s (60 atoms, 36 k-points, cell with vacuum) to 2.9 min (60 atoms, 66 k-points, cell with vacuum) on 16 vCPUs (AMD EPYC), summing to 12 min.", "Together these used 6.8 vCPU-hours.", "These runs were for 4 cuts of its faces together."]}}